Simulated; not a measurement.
{"formula": "La2GaAl", "space_group": "P2_1/m", "property": "electric field gradients and quadrupole couplings", "method": {"name": "r²SCAN", "program": "dft", "known_error": "These runs use the DFT code's usual PAW data, as the ground state did."}, "notes": ["The gradients are for atoms at rest. Vzz is the tensor's principal value of largest size. A coupling is the size of eQVzz/h, for the isotope's tabulated quadrupole moment Q (Stone, IAEA, INDC(NDS)-0833, 2021). A site's number counts its element's sites in the structure's order.", "The gradients are those of the magnetic state, whose order, uneven filling of the orbitals or slight distortion can give a site a gradient or an asymmetry that the structure's symmetry forbids. Where it makes a site's atoms differ, the largest is given. An NQR line leaves out the hyperfine field of that order, which would split it."], "caution": "Some of these results are doubtful; see the notes after them.", "structure": {"cell": {"a": 6.249, "b": 4.287, "c": 9.065, "beta": 108.02}, "sites": [["La", "2e", 0.2103, 0.25, 0.4295], ["La", "2e", 0.7128, 0.25, 0.9298], ["Ga", "2e", 0.1489, 0.25, 0.786], ["Al", "2e", 0.6561, 0.25, 0.2798]], "relaxed_in": "r²SCAN", "starting_structure": "a calculated one from the Alexandria database"}, "values": {"sites": {"La1": {"Vzz_1e21_V_per_m2": -3.18, "asymmetry": 0.99, "isotope": "139La", "quadrupole_coupling_size_MHz": 15.8, "highest_NQR_line_MHz": 3.04}, "La2": {"Vzz_1e21_V_per_m2": 1.23, "asymmetry": 0.74, "isotope": "139La", "quadrupole_coupling_size_MHz": 6.13, "highest_NQR_line_MHz": 1.24}, "Ga": {"Vzz_1e21_V_per_m2": -0.38, "asymmetry": 0.61, "isotope": "69Ga", "quadrupole_coupling_size_MHz": 1.57, "highest_NQR_line_MHz": 0.833}, "Al": {"Vzz_1e21_V_per_m2": -0.86, "asymmetry": 0.65, "Vzz_axis": "at 88° to its shortest bond (to Ga)", "isotope": "27Al", "quadrupole_coupling_size_MHz": 3.05, "highest_NQR_line_MHz": 0.856}}}, "ground_state": {"method": "r²SCAN", "program": "dft", "energy_above_hull_meV_per_atom": 22, "magnetic_order": "ferromagnetic", "kind_of_order_is_decided_in_this_method": false}, "notes_on_the_results": {"notes": ["By Löwdin's projections in the DFT code, Al's p orbital along the axis of Vzz holds 0.83 electrons, and the two across it 0.75 each on average. These counts move charge from anions to cations, so they compare only between sites with like neighbours, and to about 0.03 electron. In our tests an imbalance of under 0.2 electron followed the gradient poorly.", "At La1, La2 and Ga, a coarser mesh of k-points may change the gradient by up to a quarter, or by 0.04 × 10²¹ V/m² where it is small.", "Where the asymmetry is near 1, Vzz's sign and axis say little.", "The remaining notes are on the crystal's structure and ground state.", "The magnetic order is undecided, since the lowest states are too close to rank with confidence. DFT often gives a metal weak moments that the real one lacks, so this one's may not be real."]}, "run_times": {"this_property": ["r²SCAN single point with electric field gradients (8 atoms, 1,694 k-points, spin-polarised): 3.0 min on 16 vCPUs (Intel Xeon).", "r²SCAN single point with electric field gradients on a coarser k-mesh as a check (8 atoms, 864 k-points, spin-polarised): 4.0 min on 16 vCPUs (Intel Xeon).", "r²SCAN single point, 2 runs (8 atoms, 378 k-points, spin-polarised): 40 to 79 s each on 16 vCPUs.", "Together these used 2.4 vCPU-hours."]}}